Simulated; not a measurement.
{"formula": "Sr2MnZrO6", "space_group": "Fm-3m", "property": "refractive index and optical absorption", "method": {"name": "r²SCAN+U by independent particles, moved to HSE06's gap, without excitons, local fields, phonons or spin–orbit coupling", "program": "dft", "known_error": "We have no test on magnets, and in our tests on 54 other crystals with direct gaps over 1.2 eV, it missed the refractive index measured below the gap by 3% on average."}, "notes": ["In a magnet one shift for all transitions is crude, and those within an ion's own shell, which colour many such crystals, are missing.", "The onsets share the error of HSE06's gap. In our tests on 44 magnetic insulators of 3d metals, HSE06 missed the measured gap, mostly an edge of absorption, by 0.7 eV on average, and was usually too wide.", "The remaining notes are on the crystal's structure and ground state.", "In our tests on oxides, the gap in r²SCAN with a U missed measured ones by 0.5 eV on average, and was about as often too wide as too narrow.", "r²SCAN+U can choose the wrong magnetic order, or give one to a crystal that really has none."], "caution": "Some of these results are doubtful; see the notes after them.", "structure": {"cell": {"a": 7.919}, "sites": [["Sr", "8c", 0.25, 0.25, 0.25], ["Mn", "4a", 0, 0, 0], ["Zr", "4b", 0.5, 0.5, 0.5], ["O", "24e", 0.2393, 0, 0]], "relaxed_in": "r²SCAN+U (U = 1.7 eV on Mn)", "starting_structure": "a calculated one from the Materials Project"}, "values": {"refractive_index_at_long_wavelengths": 2.17, "electronic_permittivity": 4.73, "refractive_index_at_589_nm": 2.25, "abbe_number": 20, "onset_of_direct_absorption_at_1_per_μm_eV": 3.88, "onset_above_band_gap_eV": 0.51, "onset_of_direct_absorption_at_10_per_μm_eV": 4.07, "direct_absorption_at_589_nm_per_μm": 0, "efficiency_of_an_ideal_solar_cell_0.5_μm_thick_by_direct_absorption_percent": 0.2}, "ground_state": {"method": "r²SCAN+U", "program": "dft", "energy_above_hull_meV_per_atom": 0, "magnetic_order": "antiferromagnetic"}, "notes_on_the_results": {"notes": ["Every transition is moved up by 1.11 eV, which makes the least direct gap 3.36 eV, as in HSE06. That is also its band gap.", "The transition across r²SCAN+U's least direct gap is forbidden or nearly so: its Kane energy 2|p|²/m is under 0.01 eV. The first transition at that point whose mean Kane energy is 1 eV or more lies 0.53 eV higher.", "Direct absorption that is under 1 per μm, but can still matter in a thick piece, begins at the least direct gap of 3.36 eV.", "Some polarisation reaches 1 per μm at 3.87 eV, and at 3.98 eV all of them do, a spread of 0.11 eV.", "Up to 10 eV, the mean ε₂, smoothed, has peaks of 3.2 at 4.4 eV, 5.6 at 5.3 eV and 6.1 at 7.8 eV.", "The order of its spins splits polarisations that the given structure makes alike, so the spread of the onsets is unsure, and the birefringence may owe something to that order.", "The remaining notes are on the crystal's structure and ground state.", "In rougher runs, whose k-points may differ, another magnetic order has nearly the lowest one's energy, and a gap in r²SCAN+U that is about 0.5 eV wider."]}, "run_times": {"this_property": ["HSE06 single point (20 atoms, 32 k-points, spin-polarised): 57 s on 16 vCPUs (AMD EPYC).", "r²SCAN+U single point with independent-particle optics, 2 runs (20 atoms, 216 k-points, spin-polarised): 21 s (1 k-point for the optics, 68 empty bands) and 5.7 min (96 empty bands) on 16 vCPUs (AMD EPYC).", "Together these used 1.9 vCPU-hours."]}}